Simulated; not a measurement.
{"formula": "Y2NbRh5Zn2", "space_group": "P4/mbm", "property": "plasma frequency and Fermi velocity", "method": {"name": "r²SCAN", "program": "The DFT code and BoltzTraP2 26.3.1", "known_error": "In our tests on 28 metals, its plasma frequencies missed the measured ones by 13% in the median and were mostly too high, most of all in the magnets Fe and FeSn, at 1.7 and 2.6 times the measured."}, "notes": ["BoltzTraP2 interpolated the bands from 441 irreducible k-points. The sums over the Fermi surface are at 300 K, without spin–orbit coupling. The plasma frequency is Drude's, unscreened. All electrons are taken to have one mean free path λ, which isn't calculated. Correlations that make electrons heavier are left out."], "values": {"plasma_frequency_eV": 3.17, "rms_fermi_velocity_1e5_m_per_s": 4.16, "resistivity_times_mean_free_path_1e-16_ohm_m2": 22.6, "lowest_plasma_frequency_eV": 2.48, "highest_plasma_frequency_eV": 4.22, "resistivity_times_mean_free_path_along_best_axis_1e-16_ohm_m2": 12.8, "resistivity_times_mean_free_path_along_worst_axis_1e-16_ohm_m2": 36.6}, "structure": {"cell": {"a": 9.794, "c": 3.479}, "sites": [["Y", "4g", 0.1712, 0.6712, 0], ["Nb", "2a", 0, 0, 0], ["Rh", "2c", 0, 0.5, 0.5], ["Rh", "8j", 0.066, 0.1985, 0.5], ["Zn", "4g", 0.374, 0.874, 0]], "relaxed_in": "r²SCAN", "starting_structure": "a calculated one from the Alexandria database"}, "ground_state": {"method": "r²SCAN", "program": "dft", "energy_above_hull_meV_per_atom": 37, "magnetic_order": "none"}, "notes_on_the_results": {"notes": ["The plasma frequency is 2.48 eV in the ab plane and 4.22 along c, with a root mean square of 3.17. On their own k-mesh, these sums have 0.37 states per eV and atom at the Fermi level.", "The resistivity times λ is 36.6 × 10⁻¹⁶ Ω m² in the ab plane and 12.8 along c, with a harmonic mean of 22.6."]}, "run_times": {"this_property": ["r²SCAN single point with band energies, 7 runs (20 atoms, 126 k-points): from 18 s (bands at 78 k-points) to 94 s (bands at 320 k-points) on 16 vCPUs (Intel Xeon), summing to 6.1 min.", "BoltzTraP2, band interpolation and Boltzmann transport, 4 runs (20 atoms): from 3 s (14 bands, 175 irreducible k-points) to 4 s (14 bands, 441 irreducible k-points) on 4 vCPUs (AMD EPYC), summing to 15 s.", "Together these used 99 vCPU-minutes."]}}